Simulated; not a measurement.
{"formula": "Mg2ZnWO6", "space_group": "R3", "property": "relaxed structure and formation energy", "method": {"name": "r²SCAN", "program": "dft", "known_error": "On oxides and halides in our tests, it missed measured formation enthalpies by 0.07 eV per atom and volumes by 1% on average. Its competing phases and elements may have used one too. Put on one zero, their energies agreed within 0.13 meV per atom in nine of ten, but about one magnetic run in fifty ended in another state."}, "notes": ["A learned potential took the relaxation's first steps, and DFT finished it. No distortion of lower symmetry was looked for, except any that an order of spins or orbitals brings, so the crystal may be unstable against one.", "The values with spin–orbit coupling rest on a further run, with no atom moved. All the others leave it out.", "The hull is built from a list of measured and predicted phases of these elements, in the same method. Most of those were relaxed by a learned potential and then loosely by DFT, which in a few left the potential's cell as it was.", "In our tests the cohesive energies of 22 transition metals missed by 0.4 eV per atom on average, and a compound carries its elements' errors in proportion.", "A label such as Mg1 counts that element's sites, in the structure's order.", "The formation energy is relative to hcp Mg, hcp Zn, bcc W and O₂ molecules.", "Our list of phases has no other structure of this formula, so none was compared.", "In a wide-gap oxide of Ti, V, Nb, Ta, Mo or W, the gap in r²SCAN is typically 0 to 15% below the measured edge of absorption, by our tests."], "values": {"formation_energy_eV_per_atom": -2.478, "energy_above_hull_meV_per_atom": 36, "cohesive_energy_eV_per_atom": 5.47, "band_gap_eV": 3.39, "gap_is_direct": false, "least_direct_gap_eV": 3.47, "density_g_per_cm3": 6.15, "volume_Å3_per_atom": 10.64, "magnetic_order": "none", "formation_energy_with_spin_orbit_eV_per_atom": -2.473, "band_gap_with_spin_orbit_eV": 3.32, "least_direct_gap_with_spin_orbit_eV": 3.38, "dimensions_of_bonding": 3, "is_polar": true, "nearest_neighbours_Å": {"W–O": 1.84, "Zn–O": 1.92, "Mg–O": 2.04}, "neighbours": {"Mg1": "6 O (3 at 2.05 and 3 at 2.12 Å) [MgO₆ octahedron, angles 75 to 105°]", "Mg2": "6 O (3 at 2.04 and 3 at 2.17 Å) [MgO₆ octahedron, angles 85 to 99°]", "Zn": "6 O (3 at 1.92 and 3 at 2.65 Å) [3 more O at 3.03 Å]", "W": "6 O (3 at 1.84 and 3 at 2.03 Å) [WO₆ octahedron, angles 80 to 98°]", "O1": "1 Zn at 1.92 Å, 1 W at 2.03 Å and 2 Mg at 2.04 and 2.12 Å", "O2": "1 W at 1.84 Å, 2 Mg at 2.05 and 2.17 Å and 1 Zn at 2.65 Å"}, "shortest_distances_of_other_pairs_Å": {"Mg–W": 2.87, "Mg–Mg": 3.03, "Zn–W": 3.18, "Mg–Zn": 3.22}, "lowest_mixture_of_other_formulas": [{"formula": "MgWO4", "space_group": "P2/c", "share_of_atoms": 0.6, "formation_energy_eV_per_atom": -2.655, "structure_is_from": "the Materials Project"}, {"formula": "MgO", "space_group": "Fm-3m", "share_of_atoms": 0.2, "formation_energy_eV_per_atom": -2.973, "structure_is_from": "the Materials Project"}, {"formula": "ZnO", "space_group": "P6_3mc", "share_of_atoms": 0.2, "formation_energy_eV_per_atom": -1.636, "structure_is_from": "the Materials Project"}], "energy_above_that_mixture_meV_per_atom": 36}, "structure": {"cell": {"a": 5.162, "c": 13.83}, "sites": [["Mg", "3a", 0, 0, 0], ["Mg", "3a", 0, 0, 0.2954], ["Zn", "3a", 0, 0, 0.5401], ["W", "3a", 0, 0, 0.7924], ["O", "9b", 0.0162, 0.2977, 0.8912], ["O", "9b", 0.0361, 0.6914, 0.393]], "relaxed_in": "r²SCAN", "before_relaxation": {"source": "a calculated one, made by putting other elements into a structure from the Materials Project or the Crystallography Open Database and relaxing it with the learned potential PET-OMat", "space_group": "R3", "cell": {"a": 5.241, "c": 14.02}, "sites": [["Mg", "3a", 0, 0, 0], ["Mg", "3a", 0, 0, 0.2951], ["Zn", "3a", 0, 0, 0.54], ["W", "3a", 0, 0, 0.7919], ["O", "9b", 0.0169, 0.2982, 0.8887], ["O", "9b", 0.0348, 0.6888, 0.3895]]}}, "notes_on_the_results": {"notes": ["Through its 6 O, Mg1 shares a face with 1 W, edges with 3 Mg, and corners with 6 Zn and 3 W. Through its 6 O, Mg2 shares a face with 1 Zn, edges with 3 Mg, and corners with 3 Zn and 6 W. Through its 6 O, Zn shares a face with 1 Mg, edges with 3 W, and corners with 9 Mg. Through its 6 O, W shares a face with 1 Mg, edges with 3 Zn, and corners with 9 Mg.", "No moments survive from a start with parallel spins.", "The band gap is indirect, from a point near k = (0, 0, 0.57) to the zone-boundary point k = (0.5, 0, 0.5). The least direct gap lies at a point near k = (0, 0, 0.86). Here k is in the reciprocal axes of the conventional cell."]}, "run_times": {"relaxation_and_ground_state": ["The learned potential PET-MAD, first guess at the structure, which DFT may not use (10 atoms): 9 s on 4 vCPUs (Intel Xeon).", "r²SCAN single point, 3 runs (10 atoms): from 6 s (4×4×4 k-mesh) to 11 s (7×7×7 k-mesh) on 4 vCPUs (AMD EPYC), summing to 27 s.", "r²SCAN relaxation (10 atoms, 98 k-points, 8 steps): 14 s on 4 vCPUs (AMD EPYC).", "r²SCAN single point with band energies, 2 runs (10 atoms, 98 k-points): 11 s (bands at 36 k-points) and 16 s (bands at 92 k-points) on 4 vCPUs (AMD EPYC).", "r²SCAN+SOC single point with band energies (10 atoms, 4×4×4 k-mesh, bands at 11 k-points): 18 s on 4 vCPUs (AMD EPYC).", "Together these used 6.3 vCPU-minutes."]}}